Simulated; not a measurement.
{"formula": "Cu6IrO8Cl", "space_group": "Fm-3m", "property": "magnetic ordering temperature, exchange couplings and magnons", "method": {"name": "r²SCAN linear response, with a classical Monte Carlo", "program": "The DFT code and UppASD 6.0.2"}, "notes": ["These values belong to the calculated collinear order, which may well not be the real one, and another order would have others.", "The spins are turned slightly, with all the electrons free to relax, and the energy is mapped on E = −Σ J e·e over pairs of unit vectors, so a positive J favours parallel spins.", "The response leaves out the U with which the crystal was relaxed.", "The model leaves out anisotropy, which can hold a collinear order against a small gain.", "The Curie–Weiss temperature is much rougher than an ordering temperature, and can have the wrong sign where couplings compete.", "A coupling's neighbours are the number of such pairs that an atom of its first site has, on average.", "With the same couplings, quantum spins S would have mean-field and Curie–Weiss temperatures (S + 1)/S times as large as these classical ones.", "The values leave out spin–orbit coupling.", "The remaining notes are on the crystal's structure and ground state.", "In our tests on ten oxides and oxychlorides of divalent Cu, the gap in r²SCAN with a U missed measured ones by 0.4 eV on average, and was from 1.0 too narrow to 0.4 too wide.", "r²SCAN+U can choose the wrong magnetic order, or give one to a crystal that really has none.", "Where Cu is beyond divalent, the gap and the moments can be false: r²SCAN with a U gave both to LaCuO₃, whose films are paramagnetic metals (Wang et al., arXiv:2504.07369, 2025)."], "caution": "Some of these results are doubtful; see the notes after them.", "structure": {"cell": {"a": 9.062}, "sites": [["Cu", "24d", 0, 0.25, 0.25], ["Ir", "4a", 0, 0, 0], ["O", "32f", 0.1347, 0.1347, 0.1347], ["Cl", "4b", 0.5, 0.5, 0.5]], "relaxed_in": "r²SCAN+U (U = 3 eV on Cu)", "starting_structure": "a calculated one, made by putting other elements into a structure from the Materials Project or the Crystallography Open Database and relaxing it with the learned potential PET-OMat"}, "values": {"neel_temperature_K": null, "mean_field_temperature_K": null, "curie_weiss_temperature_K": -266, "model_keeps_the_order": false, "magnon_bandwidth_meV": null, "mean_spins_with_what_they_induce_μB": {"Cu": 0.81}, "chief_couplings": [{"pair": "Cu–Cu", "distance_Å": 3.2, "neighbours": 8, "spins": "67% opposed", "J_meV": {"from": -9.4, "to": -5.6}}, {"pair": "Cu–Cu", "distance_Å": 4.53, "neighbours": 6, "spins": "44% opposed", "J_meV": {"from": -4.6, "to": 6.6}}, {"pair": "Cu–Cu", "distance_Å": 5.55, "neighbours": 16, "spins": "33% opposed", "J_meV": {"from": -1.2, "to": 2.8}}, {"pair": "Cu–Cu", "distance_Å": 6.41, "neighbours": 12, "spins": "67% opposed", "J_meV": {"from": -1.4, "to": 0.3}}, {"pair": "Cu–Cu", "distance_Å": 7.16, "neighbours": 16, "spins": "67% opposed", "J_meV": {"from": -0.2, "to": 0.26}}]}, "ground_state": {"method": "r²SCAN+U", "program": "dft", "energy_above_hull_meV_per_atom": 0, "magnetic_order": "antiferromagnetic"}, "notes_on_the_results": {"notes": ["In this calculation it is an insulator, with a gap of 0.33 eV. That is judged on a k-mesh, between whose points so narrow a gap may close.", "All of one atom's couplings add up to: Cu +20.9 meV. In such a sum each counts as positive where it favours this order. The model fades them out between 7 and 14 Å, and each sum is of the faded ones, though the chief couplings are given whole. Pairs that the crystal's symmetry relates have different couplings in this order, which no Heisenberg model on a rigid lattice would give. One cause may be that the order strains the cell, so that the pairs' lengths differ from those listed by up to 0.07 Å. The couplings are therefore averaged, and then add up to: Cu +29.2 meV. In the model, parallel spins lie 49 meV per spin above this order, with the structure held.", "Cooled in UppASD, the model ends in a spiral or canted state, 2.7 meV per spin below this order. That gain is 15.6% of the cooled state's energy. In that state the Cu–Cu pairs at 3.20 Å that are parallel in this order have a mean cosine of −0.50, and the Cu–Cu pairs at 3.20 Å that are opposed in this order have a mean cosine of −0.50. That is for the averaged couplings. With those that were calculated, a small turn lowers this order's energy markedly, so a canted state or another order may lie lower.", "In a classical Monte Carlo (UppASD) the cooled state orders at 65 K, against 134 K in mean field. Since that state isn't the collinear order that was calculated, neither of its temperatures is given as a value. Couplings from small turns may not hold so far from the calculated order, so they suggest only that turning some spins would lower it.", "The response is on a k-mesh of 72 points, with a smearing of 0.05 eV.", "On Cu, r²SCAN's magnons are probably too high, as Sr₂CuO₂Cl₂'s are by nearly half.", "The remaining notes are on the crystal's structure and ground state.", "In rougher runs, whose k-points may differ, another magnetic order lies only 0.8 meV per Cu above the one that is given, and has a gap in r²SCAN+U that is about 0.5 eV narrower.", "In its magnetic order, a distortion shifts atoms by up to 0.04 Å, which is averaged out in the structure that is given."]}, "run_times": {"this_property": ["r²SCAN single point (32 atoms, 36 k-points, spin-polarised, light settings): 93 s on 4 vCPUs (Intel Xeon).", "r²SCAN single point with exchange couplings (32 atoms, 72 k-points, spin-polarised): 14 min on 16 vCPUs (Intel Xeon).", "UppASD, classical Heisenberg Monte Carlo temperature scan with the model's ground state (12 spins and 2,364 couplings per cell, supercells of some thousands of spins): 6.4 min on 2 vCPUs (AMD EPYC).", "Together these used 4.0 vCPU-hours."]}}